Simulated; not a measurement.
{"formula": "Mn2CoGa", "space_group": "Imm2", "property": "vacancy", "of": {"defect": "Co vacancy", "charge": 0}, "method": {"name": "r²SCAN supercell, relaxed in a fixed cell", "program": "dft", "known_error": "In 25 pure metals the vacancy's energy was 0.3 eV from the measured one on average and up to 1.1 eV off; no alloy or metallic compound was checked, and of magnetic compounds only two oxides, whose O vacancies were 0.3 and 0.9 eV too high."}, "notes": ["It is in an antiferromagnetic supercell of 64 atoms that repeats every 10.2 Å.", "In the compound the chemical potential of Co is at most its element's, and wherever it is lower, the vacancy costs less by as much.", "The remaining notes are on the crystal's structure and ground state.", "r²SCAN puts the magnetic metals Cr, Fe and Co too low in energy beside many of their compounds, so one that has been made can seem unstable, most of all where that element is among its competing phases.", "r²SCAN can give a metal moments that are too large, or that the real one lacks, and can choose the wrong order.", "r²SCAN's large moments on Mn made several metals' volumes over 5% too large in our tests."], "caution": "The crystal's structure or ground state is in some doubt; see the notes after the results.", "values": {"formation_energy_with_its_atom_put_in_its_element_eV": 1.27, "the_same_with_no_atom_moved_eV": 1.43, "element_as": "ferromagnetic fcc Co (space group Fm-3m, lower in r²SCAN than its usual form)", "change_of_net_moment_muB": 1.1}, "structure": {"cell": {"a": 3.13, "b": 4.135, "c": 8.097}, "sites": [["Mn", "2a", 0, 0, 0], ["Mn", "2b", 0, 0.5, 0.2464], ["Co", "2a", 0, 0, 0.5007], ["Ga", "2b", 0, 0.5, 0.759]], "relaxed_in": "r²SCAN", "starting_structure": "a calculated one from the Materials Project"}, "ground_state": {"method": "r²SCAN", "program": "dft", "energy_above_hull_meV_per_atom": 40, "magnetic_order": "antiferromagnetic", "kind_of_order_is_decided_in_this_method": false}, "notes_on_the_results": {"notes": ["Relaxing moves the nearest atoms: 4 Ga by between 0.21 Å inwards and 0.03 Å outwards; 8 Mn by between 0.04 Å inwards and 0.07 Å outwards.", "A learned potential (PET-OMat) gave DFT its first guess, and found no other low minimum by pushing the atoms around this vacancy.", "The remaining notes are on the crystal's structure and ground state.", "The crystal's relaxation began in space group F-43m with 4 atoms in the primitive cell, and didn't keep that symmetry.", "The crystal lies 40 meV per atom above another structure of this formula, one from our own calculations in space group Cmcm.", "The magnetic order is undecided, since the order that was lowest in rougher runs has no final run on this structure.", "The pattern of the opposed spins is in doubt, since the order that was lowest in rougher runs seems to lack a change of structure by which the ground state gained.", "Against the structure on which the magnetic orders were first compared, the lowest one's relaxation strains the crystal by up to 35.4% and shifts atoms by up to 0.05 Å."]}, "run_times": {"this_property": ["The learned potential PET-OMat, relaxations of a supercell with a vacancy (63 atoms, 1 defect position): 29 s on 16 vCPUs (Intel Xeon).", "r²SCAN relaxation in a fixed cell, 2 runs (3×3×3 k-mesh, spin-polarised): 2.4 min (64 atoms, 4 steps) and 2.5 min (63 atoms, 5 steps) on 16 vCPUs (AMD EPYC).", "r²SCAN single point, 2 runs (8 atoms, spin-polarised): 36 s (216 k-points) and 2.8 min (1,536 k-points) on 4 vCPUs (Intel Xeon).", "r²SCAN single point, 2 runs (63 atoms, spin-polarised): 1.7 min (3×3×3 k-mesh) and 6.0 min (192 k-points) on 16 vCPUs (AMD EPYC).", "Together these used 3.7 vCPU-hours.", "Its runs, timed or not, include those on the perfect crystal, but not any shared ones behind its element's energy."]}}